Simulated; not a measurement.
{"formula": "Sr2HgBi2", "space_group": "Cmc2_1", "property": "band gap", "method": {"name": "HSE06, without phonons or spin–orbit coupling, but for the values that name the coupling", "program": "dft", "known_error": "In our tests HSE06 closed several narrow gaps, of up to 0.3 eV, and an optical one of 0.75 eV. A zero can also be false where the real crystal has a lower symmetry."}, "caution": "The crystal's structure or ground state is in some doubt; see the notes after the results.", "values": {"band_gap_eV": 0.0, "band_gap_with_spin_orbit_eV": 0.0}, "structure": {"cell": {"a": 4.871, "b": 18.165, "c": 7.813}, "sites": [["Sr", "4a", 0, 0.0197, 0], ["Sr", "4a", 0, 0.2038, 0.3303], ["Hg", "4a", 0, 0.4089, 0.1667], ["Bi", "4a", 0, 0.1728, 0.77], ["Bi", "4a", 0, 0.4273, 0.7773]], "relaxed_in": "r²SCAN+rVV10", "starting_structure": "a calculated one, made by putting other elements into a structure from the Materials Project or the Crystallography Open Database and relaxing it with the learned potential PET-OMat"}, "ground_state": {"method": "r²SCAN+rVV10", "program": "dft", "energy_above_hull_meV_per_atom": 11, "band_gap_eV": 0.0, "band_gap_with_spin_orbit_eV": 0.0, "magnetic_order": "none"}, "notes_on_the_results": {"notes": ["The bands touch, cross or nearly do, so any gap is under 0.05 eV.", "The band edges aren't followed once the gap has closed, so how far the bands overlap or have crossed is unknown.", "When HSE06 is made self-consistent with spin–orbit coupling, any gap is still under 0.05 eV.", "The remaining notes are on the crystal's structure and ground state.", "The ground state's bands, in r²SCAN+rVV10, touch or overlap only slightly, and that functional can close a real gap.", "Spin–orbit coupling takes the ground state's density of states at the Fermi level from 0.00 to 0.03 per eV per atom."]}, "run_times": {"this_property": ["HSE06 single point with band energies (10 atoms, 48 k-points, bands at 3 k-points): 21 s on 16 vCPUs (AMD EPYC).", "HSE06+SOC single point with band energies (10 atoms, 48 k-points, bands at 2 k-points): 1.9 min on 32 vCPUs (AMD EPYC).", "Together these used 66 vCPU-minutes."]}}